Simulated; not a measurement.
{"formula": "Mg5Ta3N8", "space_group": "R-3m", "property": "electric field gradients and quadrupole couplings", "method": {"name": "r²SCAN", "program": "dft", "known_error": "In our tests on 74 crystals, 83 quadrupole couplings of various elements lay typically 10% from the measured ones, and within 25% four times in five, though small ones can be far off."}, "notes": ["The gradients are for atoms at rest. Vzz is the tensor's principal value of largest size. A coupling is the size of eQVzz/h, for the isotope's tabulated quadrupole moment Q (Stone, IAEA, INDC(NDS)-0833, 2021). A site's number counts its element's sites in the structure's order.", "Spin–orbit coupling is left out, which can move the gradients at and beside Ta. In our tests it moved some heavy elements' by next to nothing, and Bi's in Bi₂Se₃ by over half."], "caution": "Some of these results are doubtful; see the notes after them.", "values": {"sites": {"Mg1": {"Vzz_1e21_V_per_m2": -0.03}, "Mg2": {"Vzz_1e21_V_per_m2": -0.05, "asymmetry": 0.0, "isotope": "25Mg", "quadrupole_coupling_size_MHz": 0.264, "highest_NQR_line_MHz": 0.079}, "Mg3": {"Vzz_1e21_V_per_m2": 0.12, "asymmetry": 0.31, "isotope": "25Mg", "quadrupole_coupling_size_MHz": 0.583, "highest_NQR_line_MHz": 0.172}, "Ta": {"Vzz_1e21_V_per_m2": 11.5, "asymmetry": 0.05, "isotope": "181Ta", "quadrupole_coupling_size_MHz": 878, "highest_NQR_line_MHz": 188}, "N1": {"Vzz_1e21_V_per_m2": -0.23, "asymmetry": 0.0, "Vzz_axis": "along c", "isotope": "14N", "quadrupole_coupling_size_MHz": 0.116, "highest_NQR_line_MHz": 0.087}, "N2": {"Vzz_1e21_V_per_m2": -0.71, "asymmetry": 0.13, "Vzz_axis": "towards a neighbouring Mg", "isotope": "14N", "quadrupole_coupling_size_MHz": 0.351, "highest_NQR_line_MHz": 0.275}}}, "structure": {"cell": {"a": 6.152, "c": 15.166}, "sites": [["Mg", "3a", 0, 0, 0], ["Mg", "3b", 0, 0, 0.5], ["Mg", "9d", 0.5, 0, 0.5], ["Ta", "9e", 0.5, 0, 0], ["N", "6c", 0, 0, 0.2537], ["N", "18h", 0.1614, 0.8386, 0.5884]], "relaxed_in": "r²SCAN", "starting_structure": "a calculated one from the Alexandria database"}, "ground_state": {"method": "r²SCAN", "program": "dft", "energy_above_hull_meV_per_atom": 36, "magnetic_order": "none"}, "notes_on_the_results": {"notes": ["By Löwdin's projections, N1's p orbital along the axis of Vzz holds 1.53 electrons, and the two across it 1.50 each on average; N2's p orbital along the axis of Vzz holds 1.59 electrons, and the two across it 1.53 each on average. These counts move charge from anions to cations, so they compare only between sites with like neighbours, and to about 0.03 electron. In our tests an imbalance of under 0.2 electron followed the gradient poorly.", "At Mg1, Mg2, Mg3 and Ta, a coarser mesh of k-points may change the gradient by up to a quarter, or by 0.04 × 10²¹ V/m² where it is small.", "At Mg1 the asymmetry comes out as 0.00, and 25Mg's coupling and highest NQR line as 0.16 and 0.048 MHz. Only Vzz is given as a value, and it shows only that the gradient is near zero, since in a metal so small a one may be mostly the k-mesh's noise."]}, "run_times": {"this_property": ["r²SCAN single point with electric field gradients (16 atoms, 11×11×11 k-mesh): 8 s on 16 vCPUs (AMD EPYC).", "r²SCAN single point with electric field gradients (16 atoms, 8×8×8 k-mesh): 24 s on 4 vCPUs (Intel Xeon).", "r²SCAN single point (16 atoms, 8×8×8 k-mesh): 23 s on 4 vCPUs (AMD EPYC).", "Together these used 5.3 vCPU-minutes."]}}